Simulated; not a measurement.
{"formula": "CaAuZn", "space_group": "Imm2", "property": "relaxed structure and formation energy", "method": {"name": "r²SCAN", "program": "our DFT code", "known_error": "On alloys and other crystals with few anions or none in our tests, it missed measured formation enthalpies by 0.05 eV per atom and volumes by 1.5% on average. Its competing phases and elements may have used any of our builds. Put on one zero, their energies agreed within 0.13 meV per atom in nine of ten, but about one magnetic run in fifty ended in another state."}, "notes": ["A learned potential took the relaxation's first steps, and DFT finished it. No distortion of lower symmetry was looked for, except any that an order of spins or orbitals brings, so the crystal may be unstable against one.", "The values with spin–orbit coupling rest on a further run, with no atom moved. All the others leave it out. In our tests on six compounds, our DFT code and VASP differed by 0.01 eV per atom on average in the coupling's effect on the formation energy.", "The hull is built from a list of measured and predicted phases of these elements, in the same method. Most of those were relaxed by a learned potential and then loosely by DFT, which in a few left the potential's cell as it was.", "In our tests the cohesive energies of 22 transition metals missed by 0.4 eV per atom on average, and a compound carries its elements' errors in proportion.", "The states at the Fermi level are averaged over about 0.1 eV.", "A label such as Ca1 counts that element's sites, in the structure's order.", "The formation energy is relative to fcc Ca, fcc Au and hcp Zn."], "structure": {"cell": {"a": 4.447, "b": 7.481, "c": 7.732}, "sites": [["Ca", "2a", 0, 0, 0], ["Ca", "2b", 0, 0.5, 0.0868], ["Au", "4d", 0, 0.2169, 0.3848], ["Zn", "4d", 0, 0.3131, 0.7123]], "relaxed_in": "r²SCAN", "before_relaxation": {"source": "a calculated one from the Open Quantum Materials Database", "space_group": "Imm2", "cell": {"a": 4.555, "b": 7.383, "c": 7.834}, "sites": [["Ca", "2a", 0, 0, 0], ["Ca", "2b", 0, 0.5, 0.078], ["Au", "4d", 0, 0.2184, 0.3778], ["Zn", "4d", 0, 0.3074, 0.707]]}}, "values": {"formation_energy_eV_per_atom": -0.639, "energy_above_hull_meV_per_atom": 21, "cohesive_energy_eV_per_atom": 2.96, "band_gap_eV": 0.0, "states_at_fermi_level_per_eV_per_atom": 0.5, "unenhanced_sommerfeld_coefficient_mJ_per_K2_per_mol_of_atoms": 1.18, "density_g_per_cm3": 7.81, "volume_Å3_per_atom": 21.44, "magnetic_order": "none", "formation_energy_with_spin_orbit_eV_per_atom": -0.65, "band_gap_with_spin_orbit_eV": 0.0, "states_at_fermi_level_with_spin_orbit_per_eV_per_atom": 0.49, "dimensions_of_bonding": 3, "is_polar": true, "nearest_neighbours_Å": {"Au–Zn": 2.6, "Ca–Zn": 3.1, "Ca–Au": 3.13}, "neighbours": {"Ca1": "6 Zn (4 at 3.10 and 2 at 3.23 Å), 6 Au (4 at 3.20 and 2 at 3.39 Å) and 4 Ca (2 at 3.80 and 2 at 3.89 Å)", "Ca2": "6 Au (2 at 3.13 and 4 at 3.16 Å), 6 Zn (2 at 3.22 and 4 at 3.37 Å) and 4 Ca (2 at 3.80 and 2 at 3.89 Å)", "Au": "3 Zn (2 at 2.60 and 1 at 2.63 Å), 6 Ca at 3.13 to 3.39 Å and 1 Au at 3.24 Å", "Zn": "3 Au (2 at 2.60 and 1 at 2.63 Å), 1 Zn at 2.80 Å and 6 Ca at 3.10 to 3.37 Å"}, "lowest_mixture_of_other_formulas": [{"formula": "Ca3Au4Zn4", "space_group": "Immm", "share_of_atoms": 0.407, "formation_energy_eV_per_atom": -0.619, "structure_is_by_analogy": true}, {"formula": "CaAu", "space_group": "P2_1/m", "share_of_atoms": 0.37, "formation_energy_eV_per_atom": -0.853, "structure_is_by_analogy": true}, {"formula": "CaZn5", "space_group": "P6/mmm", "share_of_atoms": 0.222, "formation_energy_eV_per_atom": -0.263, "structure_is_from": "the Materials Project"}], "energy_above_that_mixture_meV_per_atom": -12}, "notes_on_the_results": {"notes": ["The crystal lies 21 meV per atom above another structure of this formula, one built by analogy with a form of CaAuCd, in space group Pnma. That structure has a formation energy of −0.660 eV per atom and 21.1 Å³ per atom, and is listed with 12 atoms in its primitive cell. On its own mesh of k-points, that structure's gap is zero in r²SCAN.", "No lower state came from starting with parallel spins."]}, "run_times": {"relaxation_and_ground_state": ["The learned potential PET-MAD, first guess at the structure, which DFT may not use (6 atoms): 13 s on 4 vCPUs (AMD EPYC).", "Our DFT code, r²SCAN single point, 5 runs (6 atoms): from 17 s (75 k-points, spin-polarised) to 47 s (768 k-points) on 4 vCPUs (Intel Xeon), summing to 2.4 min.", "Our DFT code, r²SCAN relaxation (6 atoms, 320 k-points, 5 steps): 15 s on 4 vCPUs (AMD EPYC).", "Our DFT code, r²SCAN relaxation (6 atoms, 768 k-points, 5 steps): 17 s on 16 vCPUs (Intel Xeon).", "Our DFT code, r²SCAN single point with band energies (6 atoms, 360 k-points, bands at 317 k-points): 11 s on 16 vCPUs (AMD EPYC).", "Our DFT code, r²SCAN single point with density of states (6 atoms, 192 k-points, 1,536-point k-mesh for the density of states): 24 s on 4 vCPUs (AMD EPYC).", "Our DFT code, r²SCAN+SOC single point with density of states (6 atoms, 192 k-points, 1,536-point k-mesh for the density of states): 25 s on 16 vCPUs (AMD EPYC).", "Together these used 27 vCPU-minutes."]}}